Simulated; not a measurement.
{"formula": "Ca3Ag2Sn", "space_group": "P4/mmm", "property": "Mössbauer parameters", "of": {"nucleus": "119Sn"}, "method": {"name": "r²SCAN", "program": "dft", "known_error": "In our tests its isomer shifts missed 27 measured ones by 0.12 mm/s on average, and its splittings were typically a quarter off, and too large for tin(II)."}, "notes": ["The parameters are for atoms at rest. Velocities are for the γ ray of 23.87 keV. The splitting has the sign of eQVzz, for the excited level's tabulated quadrupole moment Q of −132 mb (Stone, IAEA, INDC(NDS)-0833, 2021).", "The isomer shift is against CaSnO₃ or SnO₂, from the density at the nucleus by a straight line that is fitted to the measured shifts of 27 sites. How well it ranks similar crystals hasn't been tested.", "Spin–orbit coupling is left out, which can move the gradients at and beside Sn. In our tests it moved some heavy elements' by next to nothing, and Bi's in Bi₂Se₃ by over half."], "caution": "The crystal's structure or ground state is in some doubt; see the notes after the results.", "structure": {"cell": {"a": 3.684, "c": 11.495}, "sites": [["Ca", "1a", 0, 0, 0], ["Ca", "2g", 0, 0, 0.3224], ["Ag", "2h", 0.5, 0.5, 0.1607], ["Sn", "1d", 0.5, 0.5, 0.5]], "relaxed_in": "r²SCAN", "starting_structure": "a calculated one from the Alexandria database"}, "values": {"sites": {"Sn": {"isomer_shift_mm_per_s": 2.2, "quadrupole_splitting_mm_per_s": 1.34, "Vzz_1e21_V_per_m2": -16.2, "asymmetry": 0, "Vzz_axis": "along c"}}}, "ground_state": {"method": "r²SCAN", "program": "dft", "energy_above_hull_meV_per_atom": 90, "magnetic_order": "none"}, "notes_on_the_results": {"notes": ["At Sn, a coarser mesh of k-points changes the quadrupole splitting by 0.08 mm/s.", "By Löwdin's projections, Sn's valence shell holds 1.52 s and 3.14 p electrons, of which the p orbital along the axis of Vzz holds 1.24 electrons, and the two across it 0.95 each on average. These counts move charge from anions to cations, so they compare only between sites with like neighbours, and to about 0.03 electron. In our tests such counts followed large changes of a gradient, but not always those of about 10%. In a few test crystals an s electron was worth about +3.6 mm/s of shift, and a p electron −0.4.", "The remaining notes are on the crystal's structure and ground state.", "Another structure of this formula, one from Alexandria in space group P-3m1, lies 51 meV per atom below the crystal."]}, "run_times": {"this_property": ["r²SCAN single point with electric field gradients (6 atoms, 2,420 k-points): 12 s on 16 vCPUs (Intel Xeon).", "r²SCAN single point with electric field gradients (6 atoms, 1,152 k-points): 31 s on 4 vCPUs (Intel Xeon).", "r²SCAN single point (6 atoms, 588 k-points): 15 s on 4 vCPUs (Intel Xeon).", "Together these used 6.3 vCPU-minutes."]}}